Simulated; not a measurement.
{"film": "amorphous InGaZnO₄", "defect": "an oxygen vacancy", "method": "Plane-wave PAW DFT in VASP 6.6.1, with the potentials In_d, Ga_d_GW, Zn, O and H, at 450 eV, in a periodic amorphous cell of about 72 metal atoms, made self-consistent at the one k-point (¼, ¼, ¼). Each run begins with a rough one in PBEsol, which in a charged cell gives a BRMIX warning, as it starts from neutral atoms. Every run is a single point at a structure that r²SCAN relaxed in our DFT code, in a cell that a learned potential had quenched. A defect's structure is a minimum from a search about one site. It needn't be the lowest there, nor its charge the stable one. The cell has one defect for about 100 O, and a uniform background cancels any charge. Its O are matched to the perfect film's by the least movement, which also names any vacant site, and a distance from the defect is from the nearest of that site and its H. The O K edge is the absorption of X-rays by one O's 1s electron, in the dipole approximation, as the mean of three polarisations. The cell is made self-consistent, without spin, with a whole 1s electron or half of one taken from that O and from the cell, in the meta-GGA r²SCAN or LAK. With that density held, the empty levels are found at four special k-points. A line's energy is its level, plus the cost in total energy of the whole hole in the same functional, plus one constant for each method, which puts crystalline ZnO's highest peak at 537.6 eV, the median of seven published spectra, which span 1.1 eV. Lines are Gaussians, 1 eV wide at half height, and there are no vibrations or excitations of a second electron. Everything is for 528 to 548 eV. The edge is where the cross-section first reaches 0.25 Mb, the mean energy is weighted by it, and a peak is a maximum that stands out by 3% of the highest. An initial-state shift is the depth of r²SCAN's 1s level with no hole, less the mean in the perfect cell. For that, the levels of the half of the atoms that lie furthest from the defect are aligned with the perfect cell's. The O is the hydroxyl's, or at a vacancy the one within 4 Å whose level the vacancy changes most, up or down. It's compared with the O at the same site of the perfect film. A film's spectrum would be the mean over all its O. The initial-state shifts aren't corrected for the charged defect's periodic images or background. In, Ga and Zn count as bonded to O within 2.65, 2.35 and 2.5 Å, and to H within 2.45, 2.2 and 2.25, and H to O within 1.3.", "film's_making": "The film is modelled by 8 cubic, periodic and stoichiometric cells of 168 atoms, with no surface and no hydrogen of their own. A learned potential cooled each from a melt, at 10 K/ps from 1,900 to 700 K, at no pressure. r²SCAN relaxed the cells to zero pressure, though a cube keeps a shear stress of about 1 GPa, and aged them: it put a vacancy (neutral, and +2) or a proton at each O, or a hydride beside each metal atom, relaxed, undid that and relaxed again, and kept any form that was over 0.04 eV lower with no O–O or metal–metal bond. A wider search can still find lower ones. A sputtered or ALD film isn't made so, and its structure may differ.", "known_errors": "At three sites in r²SCAN with a whole hole, a 3×3×3 mesh in place of the four k-points changed the cross-section by 1% on average, and moved the edge and peaks by at most 0.1 eV, though a faint peak can come or go. No larger cell was tried, and no second code has repeated a spectrum.", "lab_check": "Six measured peaks of crystalline β-Ga₂O₃, In₂O₃ and Mg(OH)₂ were compared with our nearest ones. On the scale that we had fixed beforehand, from the highest peaks of ZnO and MgO, r²SCAN's with a whole hole were 1.0 eV off on average, or 30% of the peaks' spacing, which misses our bar of 15%. That matched different peaks of MgO, so after seeing the spectra we set the scale here on ZnO alone. On it the miss is 0.5 eV (15%) with a whole hole in either functional, which is no fresh test. Half a hole does as well on the oxides, but gives no separate first peak in the hydroxide. The heights weren't checked, and we found no measured spectrum of a film like these or of a defect.", "series": "O K edges: oxygen vacancies in amorphous InGaZnO₄", "cell": {"name": "cell 2, site 164", "atoms_with_no_defect": "In24 Ga24 Zn24 O96", "side_Å": 12.93, "film's_density_g/cm³": 5.84}, "charge": "+2", "metals_about_the_vacant_site_in_the_perfect_film": "InGaZn", "atoms_within_4_Å_of_the_defect_or_described_below,_by_their_numbers_in_this_cell,_xyz_in_Å": "the vacant site: 0.00 0.00 0.00; O 107: 0.27 -0.61 -2.08; Zn 66: 1.90 -0.76 -1.00; In 11: -1.43 -1.41 1.61; Ga 29: -0.67 0.88 -2.46; O 149: -1.94 -1.97 -0.39; O 127: -0.74 0.25 2.74; O 99: 2.89 -0.58 0.83; O 87: 0.15 2.43 -2.01; Zn 67: 1.72 2.54 -0.85; O 154: -2.45 0.88 -1.97; O 109: 2.77 1.03 -1.42; O 74: -3.08 0.24 1.25; O 94: 0.13 -2.85 1.75; In 8: -1.99 1.85 2.08; O 159: 1.87 -2.67 -1.55; O 80: 0.97 3.42 0.69; Zn 53: 0.30 -2.47 -2.68; In 12: -3.53 -0.58 -0.75; O 119: -2.30 2.96 0.30; Zn 49: 2.87 0.18 2.61", "O": "atom 127", "is": "the most changed O within 4 Å", "neighbours_(and_how_many_O_each_metal_has)": "In at 2.10 Å (5 O), In at 2.12 Å (5 O), In at 2.13 Å (5 O)", "from_the_defect_Å": 2.85, "in_the_perfect_film": "In at 2.07 Å (5 O), In at 2.11 Å (5 O), In at 2.18 Å (6 O)", "moved_from_there_Å": 0.12, "initial-state_shift_in_r²SCAN_eV": 0.23, "of_which_the_change_from_the_perfect_film_eV": 0.62, "absorption_in_the_perfect_film": {"cross-section_in_Mb_at_every_0.5_eV_from_528_eV": {"r²SCAN, whole hole": "0.00 0.00 0.00 0.00 0.01 0.04 0.16 0.40 0.79 1.13 1.15 0.91 0.70 0.52 0.51 0.58 0.58 0.59 0.55 0.49 0.52 0.56 0.65 0.59 0.46 0.41 0.38 0.37 0.38 0.41 0.47 0.52 0.49 0.41 0.38 0.39 0.40 0.38 0.35 0.32 0.34", "r²SCAN, half a hole": "0.00 0.00 0.00 0.01 0.03 0.10 0.21 0.38 0.70 1.05 1.19 1.18 0.90 0.68 0.71 0.72 0.71 0.69 0.62 0.62 0.62 0.73 0.77 0.67 0.59 0.52 0.48 0.44 0.45 0.50 0.57 0.60 0.53 0.47 0.47 0.47 0.46 0.42 0.37 0.38 0.41", "LAK, whole hole": "0.00 0.00 0.00 0.00 0.01 0.05 0.17 0.42 0.80 1.13 1.13 0.92 0.72 0.54 0.52 0.57 0.56 0.57 0.51 0.47 0.49 0.53 0.61 0.54 0.43 0.39 0.37 0.37 0.38 0.42 0.48 0.52 0.47 0.40 0.38 0.39 0.39 0.37 0.33 0.31 0.33"}, "peaks_in_eV_(and_Mb)": {"r²SCAN, whole hole": "532.7 (1.20), 536.5 (0.59), 539.1 (0.65), 543.6 (0.53)", "r²SCAN, half a hole": "533.2 (1.21), 535.2 (0.72), 538.8 (0.78), 543.4 (0.61)", "LAK, whole hole": "532.7 (1.18), 536.4 (0.57), 539.0 (0.61), 543.5 (0.52)"}, "edge_eV": {"r²SCAN, whole hole": 531.23, "r²SCAN, half a hole": 531.15, "LAK, whole hole": 531.19}, "mean_energy_eV": {"r²SCAN, whole hole": 538.28, "r²SCAN, half a hole": 538.37, "LAK, whole hole": 538.21}}, "absorption_with_the_defect": {"cross-section_in_Mb_at_every_0.5_eV_from_528_eV": {"r²SCAN, whole hole": "0.00 0.00 0.00 0.00 0.00 0.02 0.11 0.48 1.01 1.23 1.21 0.91 0.65 0.56 0.52 0.50 0.49 0.50 0.53 0.49 0.42 0.41 0.45 0.51 0.52 0.47 0.42 0.40 0.43 0.49 0.52 0.50 0.47 0.44 0.40 0.38 0.38 0.41 0.42 0.41 0.43", "r²SCAN, half a hole": "0.00 0.00 0.00 0.00 0.01 0.05 0.19 0.44 0.79 1.25 1.42 1.17 0.94 0.78 0.70 0.64 0.61 0.63 0.61 0.54 0.50 0.50 0.56 0.61 0.60 0.56 0.51 0.49 0.53 0.57 0.58 0.58 0.56 0.50 0.44 0.42 0.44 0.46 0.45 0.48 0.52", "LAK, whole hole": "0.00 0.00 0.00 0.00 0.00 0.02 0.15 0.58 1.07 1.23 1.18 0.87 0.63 0.53 0.50 0.50 0.48 0.48 0.51 0.45 0.39 0.39 0.42 0.47 0.48 0.44 0.41 0.39 0.43 0.49 0.51 0.50 0.46 0.44 0.41 0.39 0.39 0.42 0.41 0.38 0.41"}, "peaks_in_eV_(and_Mb)": {"r²SCAN, whole hole": "532.7 (1.25), 537.0 (0.53), 539.8 (0.53), 543.0 (0.52)", "r²SCAN, half a hole": "532.9 (1.43), 539.6 (0.61), 542.8 (0.58)", "LAK, whole hole": "532.7 (1.24), 539.8 (0.48), 543.0 (0.51)"}, "edge_eV": {"r²SCAN, whole hole": 531.25, "r²SCAN, half a hole": 531.15, "LAK, whole hole": 531.16}, "mean_energy_eV": {"r²SCAN, whole hole": 538.36, "r²SCAN, half a hole": 538.38, "LAK, whole hole": 538.28}}, "change_from_the_perfect_film_eV": {"edge": {"r²SCAN, whole hole": 0.02, "r²SCAN, half a hole": 0.0, "LAK, whole hole": -0.03}, "mean energy": {"r²SCAN, whole hole": 0.07, "r²SCAN, half a hole": 0.02, "LAK, whole hole": 0.07}}, "run_times": ["r²SCAN ground state, with core levels and field gradients, in VASP, 2 runs (167 to 168 atoms): 474 to 1,333 s each on 16 vCPUs (AMD EPYC, Intel Xeon).", "r²SCAN single point with a core hole, and its absorption at that density, in VASP, 2 runs (167 to 168 atoms): 2,135 to 2,446 s each on 16 vCPUs (AMD EPYC, Intel Xeon).", "r²SCAN single point with half a core hole, and its absorption at that density, in VASP, 2 runs (167 to 168 atoms): 2,048 to 2,076 s each on 16 vCPUs (AMD EPYC, Intel Xeon).", "LAK single point with a core hole, and its absorption at that density, in VASP, 2 runs (167 to 168 atoms): 2,245 to 2,436 s each on 16 vCPUs (AMD EPYC).", "LAK ground state, with core levels and field gradients, in VASP, 2 runs (167 to 168 atoms): 508 to 658 s each on 16 vCPUs (AMD EPYC, Intel Xeon)."]}